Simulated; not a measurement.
{"formula": "Ti3Pd3GeSi2", "space_group": "P-62m", "property": "optical response and colour of a metal", "method": {"name": "r²SCAN", "program": "dft", "known_error": "In our tests on 21 metals, its reflectance near 633 nm missed the measured one by 4 percentage points in the median, but by 19 to 28 in copper, TiN and AuAl₂, and in an earlier test by 38 in VN."}, "notes": ["The spectrum is that of independent particles, without local fields or spin–orbit coupling. The free electrons' damping isn't calculated, but taken as 0.1 eV. The transitions between bands are smeared by 0.1 eV, and their lifetimes, which would smooth peaks and dips, are left out.", "A reflectance is a flat surface's at normal incidence, and the colour is that of its mirror reflection in daylight. They and ε are means over polarisations. The film is free-standing and has that mean ε, and the sunlight is AM1.5G. The sphere is far smaller than the wavelength, and a value for a range is a mean over photon energy.", "The lowest plasmon is taken as the first energy at which ε₁ rises through zero with an ε₂ under 2, or under 5 if that zero is sharp. The strongest peak of energy loss can lie far higher. Over 8 eV ε₁ often grazes zero, so the plasmon can be many eV wide, and another zero could have counted. Its energy hasn't been tested against measurement."], "structure": {"cell": {"a": 6.443, "c": 3.775}, "sites": [["Ti", "3f", 0.4178, 0, 0], ["Pd", "3g", 0.7361, 0, 0.5], ["Ge", "1a", 0, 0, 0], ["Si", "2d", "1/3", "2/3", 0.5]], "relaxed_in": "r²SCAN", "starting_structure": "a calculated one from the Open Quantum Materials Database"}, "values": {"unscreened_plasma_energy_of_free_electrons_eV": 1.59, "least_unscreened_plasma_energy_over_polarisations_eV": 1.33, "polarisation_of_plasmon_and_onset": "along c", "lowest_plasmon_eV": 17.94, "interband_onset_eV": null, "reflectance_percent": {"450 nm": 48, "550 nm": 51, "633 nm": 55, "650 nm": 56}, "permittivity_at_633_nm": {"ε1": 0.15, "ε2": 21}, "interband_ε2": {"0.5 eV": 43, "0.75 eV": 42, "1 eV": 34, "1.25 eV": 29, "1.5 eV": 32, "2 eV": 20, "3 eV": 12, "5 eV": 8.9}, "colour_CIELAB": {"L*": 77, "a*": 1, "b*": 3, "C*": 4}, "sunlight_absorbed_by_an_opaque_piece_percent": 45, "daylight_through_a_10_nm_film_percent": 24, "width_of_hyperbolic_range_eV": 0.0, "absorption_of_a_small_sphere_in_water_um2_per_um3": {"400 to 700 nm": 15, "700 to 1350 nm": 3.9}, "mean_interband_ε2_from_800_to_2500_nm": 36}, "ground_state": {"method": "r²SCAN", "program": "dft", "energy_above_hull_meV_per_atom": 43, "magnetic_order": "none"}, "notes_on_the_results": {"notes": ["The free electrons' plasma energy is 1.59 eV (1.3 across c and 2.0 along c). The plasmon is given for light polarised along c, where the crystal conducts best. That polarisation's ε₁ first rises through zero at 0.36 eV, but with an ε₂ of 68 that is too damped to count as a plasmon. The lowest zero that is sharp, or has little loss, is the plasmon at 17.94 eV.", "For light polarised along c, the ε₂ of the transitions between bands is already over 1 at 0.3 eV, the lowest energy that is looked at, so no onset is given. A clear window, in which it stays under 1 just above the plasmon, is looked for only where the plasmon lies under 5 eV.", "At 633 nm, by axis, ε is 2.2 + 24i across c and −4.0 + 15i along c.", "The absorption of a small sphere of it in water has no strong, clear peak between 0.5 and 5 eV, but rises to 53 μm² per μm³ by 5 eV. The sphere's plasmon needs ε₁ near −3.5 and a small ε₂.", "From 2.21 eV to 3.26 eV, ε₁ is negative for one polarisation and positive for another, and that is the widest of several such stretches. But to count as hyperbolic it has to be larger in size than ε₂ in both, and no such range is 0.05 eV wide. Within that stretch it comes nearest at 2.68 eV, where ε is −1.7 + 16i across c and 2.8 + 12i along c."]}, "run_times": {"this_property": ["r²SCAN single point with independent-particle optics (9 atoms, 588 k-points, 129 bands, k·p interpolation between the k-points): 93 s on 4 vCPUs (AMD EPYC)."]}}